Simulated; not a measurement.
{"formula": "TiSb(PO4)3", "space_group": "R3c", "property": "infrared spectrum", "method": {"name": "r²SCAN, from the harmonic vibrations at Γ and the Born charges", "program": "dft", "known_error": "In our tests of r²SCAN on 200 measured infrared and Raman lines of 41 crystals, half of the frequencies were within 1.6% and nine in ten within 7%, soft ones worst, but no intensity was compared with a measurement."}, "notes": ["By symmetry, the optical modes are 16A1 + 33E, seen in both Raman and infrared spectra; and 17A2, seen in neither.", "Only a few kinds of bond are examined in naming a mode's motion, so it may also stretch others.", "The lines are at their harmonic, transverse frequencies, and a negative one is imaginary. Stability away from Γ wasn't calculated. Intensities are areas, averaged over directions and for a mole of the formula as it's written. A relative one has the largest as 100, and is null where symmetry forbids the line. Brackets give the direction of the field that is absorbed. Only the main shares of the kinetic energy are given.", "The values leave out spin–orbit coupling.", "The remaining notes are on the crystal's structure and ground state.", "In a wide-gap oxide of Ti, V, Nb, Ta, Mo or W, the gap in r²SCAN is typically 0 to 15% below the measured edge of absorption, by our tests."], "caution": "Some of these results are doubtful; see the notes after them.", "values": {"infrared_active_lines": 49, "strongest_line_cm-1": null, "as_calculated_for_the_unstable_structure": {"strongest_line_cm-1": 1039, "its_intensity_km_per_mol": 3877, "total_intensity_km_per_mol": 22646, "highest_polar_longitudinal_frequency_cm-1": 1272, "lines": [{"frequency_cm-1": -76, "symmetry": "A2", "relative_intensity": null, "raman_active": false, "kinetic_energy": "O 98%", "motion": "turns PO₄ groups"}, {"frequency_cm-1": -28, "symmetry": "E (⊥ c)", "relative_intensity": 0, "raman_active": true, "kinetic_energy": "O 91%", "motion": "turns PO₄ groups"}, {"frequency_cm-1": 103, "symmetry": "E (⊥ c)", "relative_intensity": 0, "raman_active": true, "kinetic_energy": "O 87%", "motion": "turns PO₄ groups"}, {"frequency_cm-1": 116, "symmetry": "E (⊥ c)", "relative_intensity": 0, "raman_active": true, "kinetic_energy": "O 86%", "motion": "turns PO₄ groups"}, {"frequency_cm-1": 116, "symmetry": "A1 (∥ c)", "relative_intensity": 0, "raman_active": true, "kinetic_energy": "O 75%, Sb 15%", "motion": "turns PO₄ groups"}, {"frequency_cm-1": 136, "symmetry": "A1 (∥ c)", "relative_intensity": 0, "raman_active": true, "kinetic_energy": "O 91%", "motion": "turns PO₄ groups"}, {"frequency_cm-1": 148, "symmetry": "E (⊥ c)", "relative_intensity": 0, "raman_active": true, "kinetic_energy": "O 59%, P 19%", "motion": "shifts PO₄ groups"}, {"frequency_cm-1": 163, "symmetry": "A2", "relative_intensity": null, "raman_active": false, "kinetic_energy": "O 63%, Sb 24%"}, {"frequency_cm-1": 167, "symmetry": "A1 (∥ c)", "relative_intensity": 0, "raman_active": true, "kinetic_energy": "O 61%, P 19%"}, {"frequency_cm-1": 172, "symmetry": "E (⊥ c)", "relative_intensity": 0, "raman_active": true, "kinetic_energy": "O 41%, Sb 35%, P 19%"}, {"frequency_cm-1": 174, "symmetry": "A2", "relative_intensity": null, "raman_active": false, "kinetic_energy": "O 59%, P 17%"}, {"frequency_cm-1": 180, "symmetry": "A1 (∥ c)", "relative_intensity": 0, "raman_active": true, "kinetic_energy": "O 68%, P 21%", "motion": "shifts PO₄ groups"}, {"frequency_cm-1": 191, "symmetry": "E (⊥ c)", "relative_intensity": 1, "raman_active": true, "kinetic_energy": "O 65%, Ti 17%"}, {"frequency_cm-1": 203, "symmetry": "E (⊥ c)", "relative_intensity": 0, "raman_active": true, "kinetic_energy": "O 79%", "motion": "turns PO₄ groups"}, {"frequency_cm-1": 213, "symmetry": "A2", "relative_intensity": null, "raman_active": false, "kinetic_energy": "O 79%"}, {"frequency_cm-1": 222, "symmetry": "E (⊥ c)", "relative_intensity": 7, "raman_active": true, "kinetic_energy": "O 70%"}, {"frequency_cm-1": 249, "symmetry": "E (⊥ c)", "relative_intensity": 0, "raman_active": true, "kinetic_energy": "O 51%, Sb 39%"}, {"frequency_cm-1": 251, "symmetry": "A2", "relative_intensity": null, "raman_active": false, "kinetic_energy": "O 63%, Sb 32%"}, {"frequency_cm-1": 255, "symmetry": "E (⊥ c)", "relative_intensity": 9, "raman_active": true, "kinetic_energy": "O 89%", "motion": "turns PO₄ groups"}, {"frequency_cm-1": 258, "symmetry": "A1 (∥ c)", "relative_intensity": 15, "raman_active": true, "kinetic_energy": "O 72%, Ti 18%", "motion": "turns PO₄ groups"}, {"frequency_cm-1": 277, "symmetry": "A2", "relative_intensity": null, "raman_active": false, "kinetic_energy": "O 74%"}, {"frequency_cm-1": 278, "symmetry": "E (⊥ c)", "relative_intensity": 7, "raman_active": true, "kinetic_energy": "O 80%", "motion": "shifts PO₄ groups"}, {"frequency_cm-1": 302, "symmetry": "A1 (∥ c)", "relative_intensity": 19, "raman_active": true, "kinetic_energy": "O 69%, Ti 29%"}, {"frequency_cm-1": 314, "symmetry": "E (⊥ c)", "relative_intensity": 25, "raman_active": true, "kinetic_energy": "O 75%, Ti 15%"}, {"frequency_cm-1": 319, "symmetry": "A2", "relative_intensity": null, "raman_active": false, "kinetic_energy": "O 54%, Ti 37%"}, {"frequency_cm-1": 336, "symmetry": "E (⊥ c)", "relative_intensity": 52, "raman_active": true, "kinetic_energy": "O 66%, Ti 29%"}, {"frequency_cm-1": 344, "symmetry": "E (⊥ c)", "relative_intensity": 2, "raman_active": true, "kinetic_energy": "O 64%, Ti 32%"}, {"frequency_cm-1": 359, "symmetry": "E (⊥ c)", "relative_intensity": 1, "raman_active": true, "kinetic_energy": "O 92%", "motion": "bends PO₄ groups"}, {"frequency_cm-1": 366, "symmetry": "A1 (∥ c)", "relative_intensity": 15, "raman_active": true, "kinetic_energy": "O 87%"}, {"frequency_cm-1": 376, "symmetry": "A2", "relative_intensity": null, "raman_active": false, "kinetic_energy": "O 83%", "motion": "shifts PO₄ groups"}, {"frequency_cm-1": 410, "symmetry": "E (⊥ c)", "relative_intensity": 4, "raman_active": true, "kinetic_energy": "O 93%", "motion": "bends PO₄ groups"}, {"frequency_cm-1": 412, "symmetry": "A1 (∥ c)", "relative_intensity": 0, "raman_active": true, "kinetic_energy": "O 94%", "motion": "bends PO₄ groups"}, {"frequency_cm-1": 413, "symmetry": "E (⊥ c)", "relative_intensity": 0, "raman_active": true, "kinetic_energy": "O 86%", "motion": "bends PO₄ groups"}, {"frequency_cm-1": 417, "symmetry": "E (⊥ c)", "relative_intensity": 5, "raman_active": true, "kinetic_energy": "O 89%", "motion": "bends PO₄ groups"}, {"frequency_cm-1": 434, "symmetry": "A2", "relative_intensity": null, "raman_active": false, "kinetic_energy": "O 94%", "motion": "bends PO₄ groups"}, {"frequency_cm-1": 435, "symmetry": "E (⊥ c)", "relative_intensity": 0, "raman_active": true, "kinetic_energy": "O 92%", "motion": "bends PO₄ groups"}, {"frequency_cm-1": 448, "symmetry": "A1 (∥ c)", "relative_intensity": 0, "raman_active": true, "kinetic_energy": "O 94%", "motion": "bends PO₄ groups"}, {"frequency_cm-1": 461, "symmetry": "A2", "relative_intensity": null, "raman_active": false, "kinetic_energy": "O 68%, Ti 20%", "motion": "bends PO₄ groups"}, {"frequency_cm-1": 533, "symmetry": "E (⊥ c)", "relative_intensity": 1, "raman_active": true, "kinetic_energy": "O 54%, P 43%", "motion": "bends PO₄ groups"}, {"frequency_cm-1": 547, "symmetry": "E (⊥ c)", "relative_intensity": 0, "raman_active": true, "kinetic_energy": "O 52%, P 47%", "motion": "bends PO₄ groups"}, {"frequency_cm-1": 548, "symmetry": "A2", "relative_intensity": null, "raman_active": false, "kinetic_energy": "O 54%, P 46%", "motion": "bends PO₄ groups"}, {"frequency_cm-1": 559, "symmetry": "A1 (∥ c)", "relative_intensity": 1, "raman_active": true, "kinetic_energy": "O 42%, P 41%", "motion": "bends PO₄ groups"}, {"frequency_cm-1": 574, "symmetry": "E (⊥ c)", "relative_intensity": 0, "raman_active": true, "kinetic_energy": "O 49%, P 36%", "motion": "bends PO₄ groups"}, {"frequency_cm-1": 576, "symmetry": "A2", "relative_intensity": null, "raman_active": false, "kinetic_energy": "O 52%, P 47%", "motion": "bends PO₄ groups"}, {"frequency_cm-1": 595, "symmetry": "E (⊥ c)", "relative_intensity": 2, "raman_active": true, "kinetic_energy": "O 47%, P 39%", "motion": "bends PO₄ groups"}, {"frequency_cm-1": 598, "symmetry": "A1 (∥ c)", "relative_intensity": 2, "raman_active": true, "kinetic_energy": "O 48%, P 39%", "motion": "bends PO₄ groups"}, {"frequency_cm-1": 613, "symmetry": "A1 (∥ c)", "relative_intensity": 7, "raman_active": true, "kinetic_energy": "O 59%, P 40%", "motion": "bends PO₄ groups"}, {"frequency_cm-1": 629, "symmetry": "E (⊥ c)", "relative_intensity": 0, "raman_active": true, "kinetic_energy": "O 59%, P 37%", "motion": "bends PO₄ groups"}, {"frequency_cm-1": 662, "symmetry": "E (⊥ c)", "relative_intensity": 0, "raman_active": true, "kinetic_energy": "O 58%, P 31%", "motion": "bends PO₄ groups"}, {"frequency_cm-1": 672, "symmetry": "A2", "relative_intensity": null, "raman_active": false, "kinetic_energy": "O 58%, P 29%", "motion": "bends PO₄ groups"}, {"frequency_cm-1": 956, "symmetry": "E (⊥ c)", "relative_intensity": 2, "raman_active": true, "kinetic_energy": "O 68%, P 32%", "motion": "stretches P–O antisymmetrically"}, {"frequency_cm-1": 1004, "symmetry": "E (⊥ c)", "relative_intensity": 33, "raman_active": true, "kinetic_energy": "O 68%, P 31%", "motion": "stretches P–O antisymmetrically"}, {"frequency_cm-1": 1015, "symmetry": "A1 (∥ c)", "relative_intensity": 47, "raman_active": true, "kinetic_energy": "O 72%, P 28%", "motion": "stretches P–O antisymmetrically"}, {"frequency_cm-1": 1029, "symmetry": "E (⊥ c)", "relative_intensity": 64, "raman_active": true, "kinetic_energy": "O 65%, P 35%", "motion": "stretches P–O antisymmetrically"}, {"frequency_cm-1": 1039, "symmetry": "E (⊥ c)", "relative_intensity": 100, "raman_active": true, "kinetic_energy": "O 62%, P 38%", "motion": "stretches P–O antisymmetrically"}, {"frequency_cm-1": 1062, "symmetry": "A1 (∥ c)", "relative_intensity": 67, "raman_active": true, "kinetic_energy": "O 58%, P 41%", "motion": "stretches P–O antisymmetrically"}, {"frequency_cm-1": 1064, "symmetry": "E (⊥ c)", "relative_intensity": 73, "raman_active": true, "kinetic_energy": "O 68%, P 31%", "motion": "stretches P–O antisymmetrically"}, {"frequency_cm-1": 1065, "symmetry": "A2", "relative_intensity": null, "raman_active": false, "kinetic_energy": "O 66%, P 33%", "motion": "stretches P–O antisymmetrically"}, {"frequency_cm-1": 1077, "symmetry": "E (⊥ c)", "relative_intensity": 0, "raman_active": true, "kinetic_energy": "O 72%, P 27%", "motion": "stretches P–O antisymmetrically"}, {"frequency_cm-1": 1092, "symmetry": "E (⊥ c)", "relative_intensity": 7, "raman_active": true, "kinetic_energy": "O 95%", "motion": "stretches P–O"}, {"frequency_cm-1": 1098, "symmetry": "A2", "relative_intensity": null, "raman_active": false, "kinetic_energy": "O 97%", "motion": "stretches P–O symmetrically"}, {"frequency_cm-1": 1102, "symmetry": "E (⊥ c)", "relative_intensity": 2, "raman_active": true, "kinetic_energy": "O 88%", "motion": "stretches P–O"}, {"frequency_cm-1": 1121, "symmetry": "A1 (∥ c)", "relative_intensity": 1, "raman_active": true, "kinetic_energy": "O 98%", "motion": "stretches P–O symmetrically"}, {"frequency_cm-1": 1199, "symmetry": "A2", "relative_intensity": null, "raman_active": false, "kinetic_energy": "O 71%, P 29%", "motion": "stretches P–O antisymmetrically"}, {"frequency_cm-1": 1244, "symmetry": "A1 (∥ c)", "relative_intensity": 7, "raman_active": true, "kinetic_energy": "O 70%, P 30%", "motion": "stretches P–O antisymmetrically"}, {"frequency_cm-1": 1284, "symmetry": "A2", "relative_intensity": null, "raman_active": false, "kinetic_energy": "O 66%, P 34%", "motion": "stretches P–O antisymmetrically"}]}}, "structure": {"cell": {"a": 8.542, "c": 21.921}, "sites": [["Ti", "6a", 0, 0, 0.0019], ["Sb", "6a", 0, 0, 0.2169], ["P", "18b", 0.0498, 0.3804, 0.277], ["O", "18b", 0.0246, 0.1951, 0.555], ["O", "18b", 0.0323, 0.1926, 0.2715], ["O", "18b", 0.1679, 0.4568, 0.3351], ["O", "18b", 0.1623, 0.4682, 0.6204]], "relaxed_in": "r²SCAN", "starting_structure": "a calculated one from the Materials Project"}, "ground_state": {"method": "r²SCAN", "program": "dft", "energy_above_hull_meV_per_atom": 0, "magnetic_order": "none"}, "notes_on_the_results": {"notes": ["No line or strength counts as a value, since the structure is unstable.", "The Born charges, as means over directions and each element's atoms, are 6.07 for Ti, 5.27 for Sb, 4.47 for P and −2.06 for O. A line's dipole needn't follow from the mean Born charges, since their principal values run from 3.48 to 5.52 for P and from −4.89 to −0.95 for O.", "An imaginary frequency means that in r²SCAN the crystal would distort along that vibration. Moving the atoms along the vibration at 76i cm⁻¹ would lower the space group to R3."]}, "run_times": {"this_property": ["r²SCAN DFPT Γ-point phonons, permittivity and Born charges with their ground state (34 atoms, 3×3×3 k-mesh, further k-points of its own for the field's response): 1.8 min on 16 vCPUs (AMD EPYC)."]}}